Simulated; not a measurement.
{"formula": "LaMoO5", "space_group": "P2_1/c", "property": "Seebeck coefficient against doping and temperature", "of": {"carriers": "holes"}, "method": {"name": "Boltzmann equation at a constant relaxation time, on HSE06's bands with spin–orbit coupling, as our own script fitted them to its levels and r²SCAN's", "program": "The DFT code and BoltzTraP2 26.3.1", "known_error": "In our only tests with gaps over 1 eV in r²SCAN, on three oxides and TiCoSb, whose gaps reach 2.2 eV, it fell short of all 14 measured coefficients, typically by a third. Our checks add no k-points between the lines that a note describes, so a value can occasionally be off by several times what they show, above all where many bands cross near an edge, as in a supercell."}, "notes": ["Each mass is that of one parabolic band with as many holes and the same conductivity or Seebeck coefficient.", "While one sign of carrier conducts, the coefficient depends on how the relaxation time changes with energy, and not on its length. The second set of values has scattering in proportion to the density of states, which in doped crystals missed measurements by more, nearly always falling short, and sometimes had the wrong sign.", "The highest power factor is sought among the dopings of 10¹⁷ to 10²¹ per cm³ that give the coefficient the carriers' own sign, and leave the Fermi level within 0.5 eV of the gap.", "Doping only moves the Fermi level in the static crystal's bands, which is crude at 10²¹ per cm³. Phonon drag and polarons are left out, and whether the crystal can be so doped or so heated isn't calculated.", "The remaining notes are on the crystal's structure and ground state.", "The gap in r²SCAN is typically 20 to 30% too narrow, by our tests."], "caution": "Some of these results are doubtful; see the notes after them.", "structure": {"cell": {"a": 5.417, "b": 13.11, "c": 7.163, "beta": 115.57}, "sites": [["La", "4e", 0.1591, 0.0686, 0.2844], ["Mo", "4e", 0.4157, 0.1329, 0.8544], ["O", "4e", 0.0466, 0.5516, 0.9859], ["O", "4e", 0.2142, 0.0564, 0.9497], ["O", "4e", 0.2844, 0.6601, 0.4278], ["O", "4e", 0.2613, 0.2495, 0.2577], ["O", "4e", 0.4842, 0.5749, 0.8299]], "relaxed_in": "r²SCAN", "starting_structure": "a calculated one from the Alexandria database"}, "values": {"net_doping_per_cm3": [1e+18, 1e+19, 1e+20, 1e+21], "seebeck_coefficient_microvolt_per_K": {"300 K": [780, 582, 383, 176], "600 K": [782, 584, 384, 177], "900 K": [782, 584, 384, 177]}, "seebeck_coefficient_with_scattering_by_density_of_states_microvolt_per_K": {"300 K": [785, 587, 388, 180], "600 K": [784, 585, 386, 178], "900 K": [783, 584, 385, 177]}, "seebeck_coefficient_by_axis_microvolt_per_K": {"best conducting": {"300 K": [781, 582, 383, 176], "600 K": [782, 584, 384, 177], "900 K": [782, 584, 384, 177]}, "second": {"300 K": [774, 576, 377, 171], "600 K": [780, 582, 383, 175], "900 K": [782, 583, 384, 176]}, "third": {"300 K": [null, null, null, null], "600 K": [null, null, null, null], "900 K": [null, null, null, null]}}, "conductivity_over_relaxation_time_1e18_per_ohm_m_s": {"300 K": [0.0012, 0.012, 0.12, 1.1], "600 K": [0.00069, 0.0069, 0.068, 0.62], "900 K": [0.00047, 0.0047, 0.047, 0.42]}, "conductivity_over_relaxation_time_by_axis_1e18_per_ohm_m_s": {"best conducting": {"300 K": [0.0033, 0.033, 0.33, 3.1], "600 K": [0.0019, 0.019, 0.19, 1.7], "900 K": [0.0013, 0.013, 0.13, 1.2]}, "second": {"300 K": [0.00018, 0.0018, 0.017, 0.16], "600 K": [9.9e-05, 0.00099, 0.0098, 0.088], "900 K": [6.8e-05, 0.00068, 0.0067, 0.06]}, "third": {"300 K": [null, null, null, null], "600 K": [null, null, null, null], "900 K": [null, null, null, null]}}, "fermi_level_below_the_valence_band_top_eV": {"300 K": [-0.2, -0.14, -0.08, -0.02], "600 K": [-0.43, -0.31, -0.19, -0.07], "900 K": [-0.66, -0.49, -0.31, -0.12]}, "conductivity_mass_in_electron_masses": {"300 K": [24, 24, 24, 26], "600 K": [41, 41, 41, 46], "900 K": [59, 60, 60, 67]}, "seebeck_mass_in_electron_masses": {"300 K": [9.2, 9.2, 9.1, 7.7], "600 K": [4.7, 4.7, 4.6, 3.9], "900 K": [3.1, 3.1, 3.1, 2.6]}, "highest_power_factor_over_relaxation_time_1e10_W_per_m_K2_s": {"300 K": 3.4, "600 K": 2.0, "900 K": 1.4}, "doping_at_that_power_factor_per_cm3": {"300 K": 7e+20, "600 K": 7e+20, "900 K": 7e+20}, "seebeck_coefficient_at_that_power_factor_microvolt_per_K": {"300 K": 204, "600 K": 206, "900 K": 206}, "gap_of_these_bands_eV": 3.73}, "ground_state": {"method": "r²SCAN", "program": "dft", "energy_above_hull_meV_per_atom": 59, "magnetic_order": "none"}, "notes_on_the_results": {"notes": ["The holes are so heavy that they may hop rather than move in bands, which the calculation assumes.", "The bands are r²SCAN's, corrected by a fit to HSE06's own levels at 36 k-points. Near the edges the fit misses a point that is left out of it by about 3 meV, on average.", "The bands have a gap of 3.73 eV, against a gap of 2.61 eV in r²SCAN with spin–orbit coupling. HSE06 places f bands only roughly, so these results would be unreliable if the narrow f bands of La lay near a band edge, which this calculation doesn't tell.", "The sums count the calculated bands' states within 1.2 eV of the band edges, with BoltzTraP2's limit on the Fermi function's argument (fd._FD_XMAX) set to 60. For the second set, our script finds the mean squared velocity at each energy in bins of 0.005 meV, on up to eight randomly shifted k-meshes.", "BoltzTraP2 interpolated the bands from 315 k-points that symmetry leaves distinct, and misses further points near the edges by about 1 meV. The crystal's lattice planes lie up to 13.1 Å apart, so each k-point near a band edge was put on a line of 16 across the zone, at right angles to those planes. As a check, the sums were repeated with lines of half as many, and with a Fourier series that is smoother from one line to the next, each time with other random shifts. That changes the given tables of Seebeck coefficients and conductivities by 1% or less, with a coefficient's size taken as at least 86 μV/K and at most 500. Any that it changes by over 5%, or doesn't give, is null, as is an axis's coefficient wherever its conductivity is. So is any mass or power factor that rests on one, or itself changes by over 10%, or whose best doping isn't settled. The values along an axis are null wherever it conducts under 2% as well as the best, since the fit's errors of a few meV can exceed the bands' own dispersion along it.", "The values without an axis are for grains of all orientations side by side. In so low a symmetry the axes are the conductivity's principal ones, which are found anew at each doping and temperature. It can conduct under 5% as well along the third as it does at best, so the coefficient there is of little use."]}, "run_times": {"this_property": ["r²SCAN+SOC single point with band energies, 3 runs (28 atoms, 24 k-points): from 34 s (bands at 6 k-points) to 85 s (bands at 63 k-points) on 16 vCPUs (AMD EPYC), summing to 3.0 min.", "Gaussian-process model of a hybrid's correction to the bands, 3 runs: 1 to 2 s each on 4 vCPUs (AMD EPYC), summing to 4 s.", "HSE06+SOC single point with band energies, 5 runs (28 atoms, 10 k-points, bands at 6 k-points, light settings): 92 s to 1.9 min each on 32 vCPUs (AMD EPYC), summing to 8.5 min.", "r²SCAN+SOC single point with band energies, 4 runs (28 atoms, 24 k-points): from 3.0 min to 6.8 min (both of those: bands at 65 k-points) on 16 vCPUs (Intel Xeon), summing to 20 min.", "BoltzTraP2, band interpolation and Boltzmann transport, 3 runs (28 atoms, 12 bands): from 12 s (175 irreducible k-points) to 19 s (315 irreducible k-points) on 4 vCPUs (AMD EPYC), summing to 46 s.", "Together these used 11 vCPU-hours."]}}